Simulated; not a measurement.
{"formula": "ScCuZn2", "space_group": "Fm-3m", "property": "Bader charges", "method": {"name": "r²SCAN, with Bader's analysis of the density", "program": "our DFT code", "known_error": "In our tests on over 100 crystals, our DFT code's and VASP's mean charges of an element differed by 0.01 e in the median, and by about 0.3 e at most, in perchlorates, where our DFT code's match a calculation with all the electrons."}, "notes": ["A Bader charge is not an oxidation state: in a salt it's usually smaller, and in an alloy it also counts how the atoms share the space.", "Our own script averages the atoms' charges, and gives any maximum of the density on a bond between two like atoms of a non-metal or metalloid to those atoms.", "Electrons between the atoms, as in an electride, count as an atom's unless the density has a maximum there."], "structure": {"cell": {"a": 6.199}, "sites": [["Sc", "4a", 0, 0, 0], ["Cu", "4b", 0.5, 0.5, 0.5], ["Zn", "8c", 0.25, 0.25, 0.25]], "relaxed_in": "r²SCAN", "starting_structure": "a calculated one from the Materials Project"}, "values": {"mean_charges_e": {"Sc": 1.45, "Cu": -0.51, "Zn": -0.47}, "mean_basin_volumes_Å3": {"Sc": 10.8, "Cu": 15.8, "Zn": 16.5}}, "ground_state": {"method": "r²SCAN", "program": "our DFT code", "energy_above_hull_meV_per_atom": 59, "magnetic_order": "none"}, "notes_on_the_results": {"notes": ["The remaining notes are on the crystal's structure and ground state.", "Another structure of this formula, one from Alexandria in space group Cmcm, lies 42 meV per atom below the crystal."]}, "run_times": {"this_property": ["Our DFT code, r²SCAN single point with Bader charges (4 atoms, 15×15×15 k-mesh): 11 s on 4 vCPUs (Intel Xeon)."]}}